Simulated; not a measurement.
{"material": "amorphous Al₈₅Sc₁₅ oxynitride with 13% N", "nominal_atomic_percent": {"Al": 35.29, "N": 7.6, "O": 50.88, "Sc": 6.23}, "how_its_cells_were_made": "The learned potential PET-MAD-S 1.6 cooled 6 melts of about 100 atoms (starting temperature 3000 to 3400 K) at 66 to 74 K/ps, with its pressure corrected to DFT's, to 45% of their starting temperature, and then to 300 K in a few ps. VASP, in r²SCAN+rVV10 without spin, then relaxed each glass's atoms and volume at 0 K. Springs kept the hot anions from pairing. So fast a quench leaves more disorder than a real glass has, and the composition may really crystallise or unmix.", "cell": "Number 2 of 6. One cell's values scatter about the glass's.", "atoms_in_the_cell": {"Al": 35, "N": 7, "O": 51, "Sc": 6}, "structure": {"method": "A learned potential's quench, last relaxed in r²SCAN+rVV10 by our DFT code.", "cubic_cell_side_angstrom": 10.297, "positions_angstrom": {"Al": [[5.85, 9.91, 6.29], [5.37, 7.59, 9.89], [9.92, 5.9, 2.46], [6.93, 7.5, 7.63], [3.79, 4.38, 4.78], [9.11, 9.03, 2.8], [3.74, 7.36, 7.72], [2.98, 2.29, 7.11], [4.09, 0.98, 8.94], [3.59, 1.15, 4.46], [8.64, 9.13, 5.7], [8.54, 1.43, 6.42], [10.01, 4.57, 0.13], [6.03, 2.53, 5.5], [4.63, 0.71, 1.48], [2.17, 5.43, 1.12], [10.25, 8.76, 10.13], [6.65, 4.17, 3.02], [9.12, 0.91, 1.08], [8.56, 6.53, 4.7], [4.89, 6.25, 2.14], [4.02, 3.24, 2.14], [7.93, 3.4, 7.92], [1.95, 8.32, 2.57], [0.94, 2.82, 2.25], [5.9, 6.29, 4.88], [7.28, 0.82, 3.67], [0.6, 0.48, 4.42], [3.25, 8.88, 5.49], [3.05, 9.16, 0.34], [1.4, 1.1, 9.68], [9.7, 6.84, 7.5], [1.71, 4.85, 8.1], [5.1, 9.04, 3.17], [6.69, 2.94, 0.36]], "N": [[4.78, 4.62, 3.1], [9.67, 7.62, 5.82], [9.86, 0.24, 5.94], [3.72, 9.12, 2.01], [4.07, 2.59, 5.51], [6.96, 0.95, 5.52], [2.35, 0.8, 8.04]], "O": [[2.13, 4.85, 4.83], [4.72, 8.35, 6.51], [7.68, 1.49, 0.31], [3.65, 1.62, 2.8], [6.8, 8.42, 9.3], [2.26, 0.17, 5.14], [8.98, 7.27, 3.05], [3.2, 5.68, 7.96], [5.24, 0.25, 10.15], [6.03, 0.12, 2.55], [7.4, 9.17, 7.02], [7.89, 9.29, 4.08], [9.08, 9.37, 1.02], [7.3, 4.21, 1.41], [0.87, 2.21, 3.92], [3.81, 8.28, 9.31], [6.12, 6.71, 0.92], [7.12, 6.99, 5.87], [6.62, 2.61, 3.75], [6.53, 3.67, 6.74], [9.94, 5.36, 4.32], [0.08, 0.04, 9.27], [9.02, 3.99, 9.2], [9.06, 3.15, 6.39], [4.06, 2.79, 8.45], [5.49, 6.57, 8.36], [2.26, 8.09, 6.8], [9.33, 6.14, 0.66], [0.45, 1.77, 0.85], [1.35, 4.91, 9.87], [8.18, 6.37, 8.21], [3.66, 6.21, 0.92], [1.63, 3.36, 7.15], [5.27, 0.47, 7.7], [10.17, 4.17, 1.87], [7.24, 5.43, 4.04], [0.13, 7.96, 8.6], [4.73, 5.43, 5.82], [1.45, 8.6, 0.74], [8.87, 0.92, 2.83], [0.56, 9.4, 3.23], [0.53, 5.58, 7.03], [5.11, 2.51, 1.01], [2.93, 0.69, 0.21], [7.95, 1.6, 8.06], [1.32, 6.51, 2.28], [4.63, 9.94, 4.72], [6.54, 3.99, 9.22], [2.4, 3.75, 1.76], [5.33, 7.34, 3.53], [2.56, 7.85, 4.22]], "Sc": [[0.91, 9.66, 7.4], [6.92, 0.14, 9.03], [5.04, 4.52, 7.85], [7.56, 5.71, 10.11], [1.25, 6.66, 5.23], [0.42, 3.8, 5.48]]}}, "density": {"method": "The volume that VASP's r²SCAN+rVV10 gave after the learned potential's quench.", "known_error": "It was 4% from the measured density (root mean square) in 45 oxide glasses and dense films.", "g_per_cm3": 3.24}, "thermal_conductivity": {"method": "Calculated by the harmonic theory of Allen and Feldman, in r²SCAN+rVV10 without spin, by our plane-wave PAW DFT code. That relaxed the cell's atoms again at its volume, to 0.003 eV/Å, and found its force constants by perturbation theory, at 500 eV and Γ. They were interpolated to 4×4×4 wavevectors, with the long-ranged forces of the Born charges. A mode's diffusivity sums its couplings to the others by the heat flux, and we gave that sum's delta function a Gaussian's standard deviation of 1.5 meV, which is four spacings of the lower half of the modes. The modes have Bose–Einstein statistics, and the structure is frozen at every temperature. Anharmonicity, the long free paths of sound waves, any electrons' heat and a film's interfaces are left out.", "known_error": "It usually reads low, and it failed its check on films. For about 55 bulk oxide glasses at room temperature, it gave a median 0.8 of the measured value, and 0.65 to 1.1 for eight in ten. About a quarter of those were measured as diffusivities, which we multiplied by our own heat capacities. For 19 oxide and nitride films the median was 0.8 too, but that range was 0.5 to 1.6, and it predicted the changes between one laboratory's films no better than assuming none. In–Zn and In–Ga–Zn oxides read 0.45 to 0.75, and no oxide of Hf or Zr could be checked. Other temperatures are nearly unchecked, and the cold values can be much lower still, as Si₃N₄'s was at 100 K.", "cautions": ["Some of these results are doubtful; see the notes after them."], "at_300_k_w_per_m_k": 1.45, "along_x_y_and_z_at_300_k_w_per_m_k": [1.4, 1.4, 1.56], "by_temperature_w_per_m_k": {"100 K": 0.565, "150 K": 0.894, "200 K": 1.14, "250 K": 1.32, "300 K": 1.45, "400 K": 1.62, "500 K": 1.72, "600 K": 1.78}, "notes_on_the_results": {"cautions": ["In this cell, halving or doubling the Gaussian changes the value at 100 K by 11%."]}}, "dielectric_response": {"method": "Perturbation theory in r²SCAN+rVV10 by our DFT code, on a shifted 2×2×2 mesh, with the ions' part from the harmonic modes at Γ. One soft mode can dominate that part in a cell.", "known_error": "These weren't themselves checked against measurements. In 356 oxide cells both constants were a median 2% above those of a method in VASP, whose static constant erred by about 25% against measured oxides. That one was 1.6 to 1.8 times too high for five of nine films with much La or Zr, and only 0.4 to 0.6 of the four highest measured constants, those of Nb₂O₅, SrTa₂O₆, LaLuO₃ and a bismuth borate.", "electronic_dielectric_constant": 3.25, "static_dielectric_constant": 9.37, "mean_born_charges_e": {"Al": 2.74, "N": -2.3, "O": -1.98, "Sc": 3.52}}, "run_times": ["r²SCAN+rVV10 relaxation, perturbation theory with a field and Allen–Feldman sums in our DFT code (99 atoms): 412 s on 16 vCPUs (AMD EPYC)."]}